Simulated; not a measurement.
{"film": "amorphous In–Ga–Zn oxide (In:Ga:Zn = 1:1:2)", "defect": "an oxygen vacancy", "method": "Plane-wave PAW DFT in VASP 6.6.1, with the potentials In_d, Ga_d_GW, Zn, O and H, at 450 eV, in a periodic amorphous cell of about 72 metal atoms, made self-consistent at the one k-point (¼, ¼, ¼). Each run begins with a rough one in PBEsol, which in a charged cell gives a BRMIX warning, as it starts from neutral atoms. Every run is a single point at a structure that r²SCAN relaxed in our DFT code, in a cell that a learned potential had quenched. A defect's structure is a minimum from a search about one site. It needn't be the lowest there, nor its charge the stable one. The cell has one defect for about 100 O, and a uniform background cancels any charge. Its O are matched to the perfect film's by the least movement, which also names any vacant site, and a distance from the defect is from the nearest of that site and its H. r²SCAN and LAK are meta-GGAs, and HSE06 is a screened hybrid. A quadrupole coupling, as NMR sees it, is C_Q = eQV_zz/h, where V_zz is the largest principal value in size of the electric field gradient at the nucleus, with the atoms at rest and no spin. η is that tensor's asymmetry, from 0 to 1, and near 1 the sign of C_Q means little. Q is 2.85783 for ²H, −25.58 for ¹⁷O, 772 for ¹¹⁵In, 107 for ⁷¹Ga and 122 for ⁶⁷Zn, in mb (Pyykkö, Mol. Phys. 116, 1328, 2018), the last good to 8%. The cores are frozen, so their polarisation is left out. The atoms described are any H, any hydroxyl's O, the nearest metal to any H on metal and, where electrons are trapped, the nearby metal or pair of metals whose spheres gain most s electrons in r²SCAN. Beside an H, those must also match the metals that hold the electrons in our DFT code. If that leaves no O or no metal, the most changed one is added, which is that within 4 Å whose 1s level the defect moves most, up or down. In, Ga and Zn count as bonded to O within 2.65, 2.35 and 2.5 Å, and to H within 2.45, 2.2 and 2.25, and H to O within 1.3.", "film's_making": "The film is modelled by 8 cubic, periodic and stoichiometric cells of 162 atoms, with no surface and no hydrogen of their own. A learned potential cooled each from a melt, at 30 K/ps from 1,900 to 700 K, at no pressure. Most compositions were cooled more slowly, but those like this one then tend to crystallise. r²SCAN relaxed the cells to zero pressure, though a cube keeps a shear stress of about 1 GPa, and aged them: it put a vacancy (neutral, and +2) or a proton at each O, or a hydride beside each metal atom, relaxed, undid that and relaxed again, and kept any form that was over 0.04 eV lower with no O–O or metal–metal bond. A wider search can still find lower ones. A sputtered or ALD film isn't made so, and its structure may differ.", "known_errors": "Against PySCF's r²SCAN with all electrons in 11 small molecules, the gradients at In, Ga and Zn were on average 10 to 12% too small with the usual potentials, and 2 to 4% with semicore ones, which free the next s and p shells. With either they were about 4% too small at O, and 3% too large at H. In four cells of amorphous InGaZnO₄, semicore potentials raised In's by 10%, Ga's by 9% and Zn's by 4%. No value here is corrected for that. In five defects' cells with the usual potentials, a cutoff of 600 eV or four k-points moved an element's in r²SCAN by under 1% on average. No larger cell was tried, and no second code has repeated a film.", "lab_check": "Against seven measured couplings of Zn, Ga and O in crystalline oxides and hydroxides, r²SCAN's median miss was 20%, which misses our bar of 15%, LAK's 20% and HSE06's 18%. r²SCAN's were 20 to 26% too small at three Ga, 43% at the one Zn, and up to 17% too large at three O. With semicore potentials, which we tried afterwards, its median miss was 18%. We found none at In or H, or in a film.", "series": "Quadrupole couplings: oxygen vacancies in amorphous In–Ga–Zn oxide (In:Ga:Zn = 1:1:2)", "cell": {"name": "cell 2, site 115", "atoms_with_no_defect": "In18 Ga18 Zn36 O90", "side_Å": 12.79, "film's_density_g/cm³": 5.67}, "charge": "0", "metals_about_the_vacant_site_in_the_perfect_film": "InGaZn2", "atoms_within_4_Å_of_the_defect_or_described_below,_by_their_numbers_in_this_cell,_xyz_in_Å": "the vacant site: 0.00 0.00 0.00; Zn 44: 0.67 1.08 1.02; Zn 42: -0.89 1.24 -0.80; In 12: -0.71 -1.21 1.58; O 139: -1.48 -0.11 -2.07; O 111: 0.66 0.23 2.82; Ga 18: 0.07 -0.85 -2.80; O 88: 0.12 -2.87 0.74; O 119: 1.65 -0.02 -2.52; O 124: 2.43 -1.99 -0.55; O 90: 0.05 2.57 -2.02; O 112: 1.88 2.60 0.82; O 78: -2.75 1.87 -0.27; O 121: -2.23 0.01 2.49; O 117: 0.18 -2.60 -2.35; O 142: -0.79 2.75 2.13; Ga 31: 1.17 -3.44 -0.75; Ga 30: 3.20 -1.60 1.03; O 120: -2.64 -2.48 1.54; Zn 54: -3.38 -0.95 -1.90", "about_this_form": ["In r²SCAN this form's highest filled level lies 0.3 to 0.7 eV under the conduction edge. ", "The film doesn't go back once this defect is undone, so its changes include a lasting rearrangement."], "nuclei": [{"nucleus": "¹⁷O of atom 117", "is": "the most changed O within 4 Å", "neighbours_(and_how_many_O_each_metal_has)": "Ga at 1.80 Å (4 O), Ga at 2.06 Å (6 O), In at 2.11 Å (5 O)", "from_the_defect_Å": 3.51, "in_the_perfect_film": "Ga at 1.80 Å (4 O), Ga at 1.96 Å (6 O), In at 2.09 Å (5 O)", "moved_from_there_Å": 0.38, "in_the_perfect_film_in_r²SCAN": {"C_Q_MHz": 3.85, "η": 0.44}, "C_Q_MHz": {"r²SCAN": 4.18, "LAK": 3.79, "HSE06": 4.42}, "η": {"r²SCAN": 0.77, "LAK": 0.84, "HSE06": 0.73}}, {"nucleus": "⁶⁷Zn of atom 44", "is": "a metal with a share of the trapped electrons", "neighbours": "O at 1.96, 1.99 and 2.48 Å; nearest metal Zn at 2.40 Å", "from_the_defect_Å": 1.63, "in_the_perfect_film": "O at 1.94, 1.97, 2.00 and 2.03 Å; nearest metal Zn at 2.69 Å", "moved_from_there_Å": 0.67, "s_electrons_gained_in_r²SCAN": 0.13, "in_the_perfect_film_in_r²SCAN": {"C_Q_MHz": 22.8, "η": 0.48}, "C_Q_MHz": {"r²SCAN": 36.8, "LAK": 37.6, "HSE06": 38.1}, "η": {"r²SCAN": 0.18, "LAK": 0.2, "HSE06": 0.23}}, {"nucleus": "⁶⁷Zn of atom 42", "is": "a metal with a share of the trapped electrons", "neighbours": "O at 1.95, 2.03 and 2.03 Å; nearest metal Zn at 2.40 Å", "from_the_defect_Å": 1.72, "in_the_perfect_film": "O at 1.93, 1.93, 2.02 and 2.03 Å; nearest metal Ga at 2.71 Å", "moved_from_there_Å": 0.31, "s_electrons_gained_in_r²SCAN": 0.05, "in_the_perfect_film_in_r²SCAN": {"C_Q_MHz": 17.9, "η": 0.6}, "C_Q_MHz": {"r²SCAN": -8.9, "LAK": -9.2, "HSE06": -9.0}, "η": {"r²SCAN": 0.74, "LAK": 0.66, "HSE06": 0.66}}], "other_atoms_within_4_Å": {"columns": "the atom (and its neighbours), its distance from the defect in Å, C_Q in MHz in the perfect film in r²SCAN, the same here in r²SCAN, LAK and HSE06, and η here in r²SCAN", "rows": ["In 12 (5 O, was 6 O) 2.12 -300 -333 -327 -353 0.61", "O 139 (InGaZn2) 2.55 -2.53 2.23 -2.12 2.35 0.97", "O 111 (In2Zn2) 2.90 -1.57 2.58 2.39 2.61 0.71", "Ga 18 (4 O) 2.93 23.7 32.0 32.0 33.3 0.27", "O 88 (In2Ga) 2.96 3.55 4.22 3.88 4.41 0.99", "O 119 (InGaZn) 3.01 5.20 4.42 4.02 4.67 0.23", "O 124 (Ga2Zn) 3.19 5.18 5.85 5.47 6.04 0.68", "O 90 (In2Zn) 3.27 6.29 6.70 6.27 6.99 0.24", "O 112 (GaZn2, was InGaZn2) 3.31 4.15 4.16 3.86 4.33 0.82", "O 78 (InZn3) 3.33 2.34 2.05 1.96 2.20 0.65", "O 121 (In3) 3.34 2.70 3.35 2.99 3.57 0.25", "O 142 (In2GaZn, was In2Ga) 3.56 4.31 4.02 3.74 4.33 0.50", "Ga 31 (6 O) 3.71 -8.5 -13.6 -14.0 -14.1 0.97", "Ga 30 (4 O) 3.72 -17.7 -21.2 -21.3 -22.5 0.48", "O 120 (In2GaZn) 3.94 -2.52 2.21 2.01 2.37 0.80", "Zn 54 (4 O) 3.99 28.6 -32.7 -32.8 -34.4 0.67"]}, "run_times": ["r²SCAN ground state, with core levels and field gradients, in VASP, 2 runs (161 to 162 atoms): 493 to 608 s each on 16 vCPUs (AMD EPYC, Intel Xeon).", "LAK ground state, with core levels and field gradients, in VASP (161 atoms): 1,040 s on 16 vCPUs (AMD EPYC).", "HSE06 ground state, with core levels and field gradients, in VASP (161 atoms): 3,200 s on 16 vCPUs (Intel Xeon)."]}